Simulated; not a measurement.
{"fragment": "Al(CH3)2F", "formula": "AlC2H6F", "face": "RhAl(110)", "about": "Part of a network of reactions for the thermal atomic layer deposition of RhAl on itself. The slab was cut from the crystal at rev-vdW-DF2's lattice (a = 2.990 Å), and is 6.4 Å thick, with its lowest 50% of atoms held and Al and Rh outermost. In rev-vdW-DF2 it had the lowest surface energy of 8 endings of 5 low-index faces that aren't polar, each in its smallest cell, at chemical potentials midway between those of the film's equilibria with its two neighbouring solids. In rev-vdW-DF2's tests of this slab with Cl, CO and an adatom, a finer k-mesh than the energies' moved an energy of adsorption by up to 0.04 eV (2.3%), a wider cell (where the site was the same) by 0.009 eV (0.5%), and more held layers by 0.06 eV (3.7%), where the percentages are of those energies' mean size.", "method": "Plane-wave PAW DFT. rev-vdW-DF2 made the structures and vibrations, from starts that learned potentials proposed, and r²SCAN+rVV10, optB88-vdW and RPBE are single points on those structures. optB88-vdW is close kin to rev-vdW-DF2, so their agreement shows little, and RPBE has no dispersion, so it binds large fragments too weakly. A star marks what is adsorbed. Each fragment is alone in its cell on a clean face, where a film that grows is crowded and rough. Energies are electronic, with no zero-point energy unless they say so. The slab is Al32Rh32, with its lowest 32 atoms held, in a cell of 1.01 nm² by 25 Å, with a dipole correction. Its k-mesh is 2×2 shifted for structures and 3×3 for energies, which are extrapolated from a Gaussian smearing of 0.2 eV. Each energy had a search for lower electronic states. rev-vdW-DF2's also tested for a magnet, and the other methods have spin only where it found one. Free molecules and solids were relaxed in rev-vdW-DF2 too, in cells and meshes of their own, and each method has one cutoff for them and the slab. Atoms count as bonded within 1.22 times the sum of their covalent radii plus 0.1 Å, and hollows of different stacking aren't told apart. Wavenumbers are with the slab held still, so by the reduced mass the stretch of a bond to one of its atoms is too low, by up to about half where that atom is much the lighter.", "search": "The learned potential PET-MAD relaxed 112 starts, which were made by docking it at random sites. It then tried 64 changes to the lowest. Another learned potential relaxed 144 more starts. DFT relaxed 5 of the proposed structures.", "known_errors": ["Against 9 binding energies of H, O and small molecules on Ru, Rh and Ir, derived from measurements, the mean absolute error was 0.33 eV (29% of the mean size) in rev-vdW-DF2, 0.49 (43%) in r²SCAN+rVV10, 0.33 (29%) in optB88-vdW and 0.29 (25%) in RPBE. In rev-vdW-DF2, all of them were too strong. RPBE's error is mostly that of NH₃ and two alkanes, which it binds too weakly or not at all. In rev-vdW-DF2, 7 differences between them of over 0.2 eV (0.61 on average) were 25% off, and 100% had the right sign. So rev-vdW-DF2 missed our pass mark (0.2 eV and 25%, with differences under 50% off and 85% right in sign). Trends between faces are barely tested. No measured case had a halogen, a precursor or a large ligand, or was on Mo or a compound.", "In all 26 whole reactions that were checked against tabulated enthalpies (of metal halides, carbonyls and RuO₄), all four methods put the way from the gaseous precursor to the film too far uphill, by a mean 1.6 to 1.9 eV a molecule (47% to 57% of the mean size). Their spread doesn't show this error, and how it's shared among the steps is unknown.", "A random 75 early fragments were searched again, about three times as hard and from another seed. In rev-vdW-DF2 that found a state over 0.1 eV lower (3% of a mean formation energy) in 6 of them, by at most 0.8 eV. The larger ones among them had had about 50 to 65 starts on PET-MAD, where later ones have 112."], "first_starts_that_became_something_else_on_PET-MAD": {"Al(CH3)F* + CH3*": 1}, "adsorption_energy_eV": {"reaction": "Al(CH3)2F(g) → Al(CH3)2F*", "rev-vdW-DF2": -1.71, "r²SCAN+rVV10": -2.01, "optB88-vdW": -1.68, "RPBE": -0.74, "range": "1.27 eV, 83% of their mean size (0.33 eV without RPBE)", "signs": "agree"}, "formation_energy_eV": {"reaction": "Al(solid) + 2 CH4(g) + HF(g) → Al(CH3)2F* + 1.5 H2(g)", "rev-vdW-DF2": -1.81, "r²SCAN+rVV10": -2.0, "optB88-vdW": -2.02, "RPBE": -0.7, "range": "1.32 eV, 81% of their mean size (0.21 eV without RPBE)", "signs": "agree"}, "desorption": {"about": "Whole, by detailed balance with an ideal gas, assuming that every collision sticks with no barrier, on 15 sites a nm². It may react sooner. The adsorbate's atoms vibrate harmonically on a rigid slab, with imaginary modes and those under 50 cm⁻¹ raised to that, which understates the entropy of what is loosely bound.", "°C": [200, 300, 400], "rev-vdW-DF2_zero_point_change_on_adsorbing_eV": 0.03, "free_energy_of_adsorption_at_10_Pa_eV": {"rev-vdW-DF2": [-0.29, 0.0, 0.28], "r²SCAN+rVV10": [-0.59, -0.3, -0.02], "optB88-vdW": [-0.26, 0.03, 0.31], "RPBE": [0.69, 0.97, 1.25]}, "log10_rate_constant_per_s": {"rev-vdW-DF2": [0.9, 3.9, 6.0], "r²SCAN+rVV10": [-2.3, 1.3, 3.7], "optB88-vdW": [1.2, 4.2, 6.2], "RPBE": [11.3, 12.5, 13.3], "range": [13.6, 11.2, 9.6], "range_without_RPBE": [3.5, 2.9, 2.5]}}, "in_rev-vdW-DF2": {"bonded": "Al to 2 Al and 2 Rh; C to 1 Rh; F to 1 Al", "bonds_to_the_slab_Å": {"Al1–Rh(s)": [2.52, 2.59], "Al1–Al(s)": [2.76, 3.08], "C6–Rh(s)": [2.27], "F10–Al(s)": [1.91]}, "own_bonds_Å": {"Al1–C2": 1.96, "Al1–C6": 2.27, "Al1–F10": 1.83}, "bader_charge_e": 0.1, "bader_charges_e": {"Al1": 2.17, "C2": -0.71, "C6": -0.46, "F10": -0.95}, "work_function_eV": {"clean": 5.05, "with_it": 4.83}, "d_band_centre_of_the_bonded_atoms_when_clean_eV": -1.61, "largest_move_of_a_slab_atom_Å": 0.22, "wavenumbers_cm-1": "66 84 113 118 134 169 201 215 222 244 324 368 473 595 639 658 672 727 1178 1193 1382 1395 1402 1433 2883 2929 2931 2990 3003 3014", "poses_and_their_eV_above_it_on_the_structures_mesh": [["Al to 2 Al and 2 Rh; C to 1 Rh; F to 1 Al", 0.0], ["Al to 1 Al and 1 Rh; F to 1 Al", 0.3]], "structure_Å": "Al1 0.00 0.00 1.98; C2 -0.28 0.98 3.65; H3 0.51 1.74 3.77; H4 -0.28 0.33 4.53; H5 -1.25 1.52 3.63; C6 -1.52 -1.66 2.23; H7 -0.70 -1.88 2.93; H8 -2.04 -2.63 2.16; H9 -2.23 -0.98 2.72; F10 1.46 -1.11 2.07; Al(s) 1.61 -1.31 0.17; Al(s) -1.96 1.22 -0.06; Rh(s) 0.63 1.17 -0.16; Rh(s) -1.12 -1.27 0.03"}, "run_times": ["a search for a fragment's poses with the learned potential PET-MAD (74 atoms): 522 s on 16 vCPUs (Intel Xeon).", "relaxations with a learned potential, and not DFT (74 atoms): 23 s on one shared H100.", "rev-vdW-DF2 relaxation of a slab, 6 runs (64 to 74 atoms): 21 to 229 s each on 16 vCPUs (AMD EPYC, Intel Xeon).", "rev-vdW-DF2 single point on a slab, with a search for lower electronic states, 3 runs (64 to 74 atoms): 12 to 205 s each on 16 vCPUs (AMD EPYC).", "r²SCAN+rVV10 single point on a slab, with a search for lower electronic states, 2 runs (64 to 74 atoms): 72 to 81 s each on 16 vCPUs (AMD EPYC).", "optB88-vdW single point on a slab, with a search for lower electronic states, 2 runs (64 to 74 atoms): 21 to 28 s each on 16 vCPUs (AMD EPYC).", "RPBE single point on a slab, with a search for lower electronic states, 2 runs (64 to 74 atoms): 18 to 19 s each on 16 vCPUs (AMD EPYC).", "rev-vdW-DF2 force constants of an adsorbate by finite differences in the DFT code, 2 runs (74 atoms): 271 to 793 s each on 16 vCPUs (AMD EPYC, Intel Xeon)."]}